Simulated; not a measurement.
{"formula": "ZnTa2O6", "space_group": "Pbcn", "property": "point defect", "of": {"defect": "interstitial O"}, "method": {"name": "HSE06 supercell at one k-point, with the atoms held where r²SCAN left them after a search in PBEsol, and corrected for its size", "program": "VASP 6.6.1, with our DFT code for the band gap and the permittivities, and pydefect 0.10.1 for the correction", "known_error": "This sort of defect wasn't checked systematically, but donors' levels deeper than 0.1 eV were 0.3 eV from measured ones on average, and anion vacancies' 0.5 eV."}, "notes": ["Charges from +4 to −2 were calculated, in a supercell of 144 atoms whose images lie 10.1 Å apart. There, at one mean-value k-point, away from Γ, VASP relaxed 25 defect structures with PBEsol, and then, with r²SCAN, the best at each charge that the defect held. A relaxation stops, often at its first step in the second functional, once it is predicted to gain under 4 meV more in the first or 8 meV in the second, and that gain is counted. One that runs out of steps may have up to 50 meV left. The size correction (after Kumagai and Oba) uses a static permittivity of 27 to 52 by axis.", "Only its likeliest places were calculated, so a lower one may have been missed.", "The remaining notes are on the crystal's structure and ground state.", "In a wide-gap oxide of Ti, V, Nb, Ta, Mo or W, the gap in r²SCAN is typically 0 to 15% below the measured edge of absorption, by our tests."], "caution": "Some of these results are doubtful; see the notes after them.", "structure": {"cell": {"a": 4.707, "b": 17.119, "c": 5.059}, "sites": [["Zn", "4c", 0, 0.1022, 0.25], ["Ta", "4c", 0, 0.444, 0.25], ["Ta", "4c", 0, 0.7802, 0.25], ["O", "8d", 0.2187, 0.4646, 0.5719], ["O", "8d", 0.2299, 0.1286, 0.5987], ["O", "8d", 0.239, 0.2106, 0.0738]], "relaxed_in": "r²SCAN", "starting_structure": "a measured one from the Crystallography Open Database"}, "values": {"stable_charges": null, "transition_levels": null}, "ground_state": {"method": "r²SCAN", "program": "our DFT code", "energy_above_hull_meV_per_atom": 0, "magnetic_order": "none"}, "notes_on_the_results": {"notes": ["VASP then ran HSE06 on eight of the defect's structures and on the perfect cell, with the atoms held. Those are the states that were stable in r²SCAN or might become so, and the hybrid hasn't tested any other charge. The valence-band top is the perfect cell's highest level, moved by r²SCAN's step from its k-point to the true top, and the gap of 4.7 eV is HSE06's by our DFT code. These values leave out spin–orbit coupling, which narrows the ground state's gap by 0.09 eV.", "Its levels in HSE06 aren't settled, since not every run finished soundly.", "Counting from the valence-band top, the study from r²SCAN's energies, in the same gap, has (+4/+3) at 0.01 eV; (+3/+2) at 0.89 eV; (+2/+1) at 1.05 eV; (+1/0) at 1.40 eV; (0/−2) at 2.78 eV. Not all of that study's levels are settled.", "These further numbers aren't settled. By HSE06's own states, at +3, +2, +1, 0, −1 and −2, (+3/+2) lies 0.66 eV above the valence-band top, (+2/+1) lies 1.08 eV above the valence-band top, (+1/0) lies 1.33 eV above the valence-band top, the metastable (−1/−2) lies 2.26 eV below the conduction-band bottom and (0/−2) lies 1.80 eV below the conduction-band bottom."]}, "run_times": {"this_property": ["Our DFT code, r²SCAN single point (36 atoms, 24 k-points): 17 s on 4 vCPUs (AMD EPYC).", "Our DFT code, HSE06 single point with band energies (36 atoms, 18 k-points, bands at 5 k-points): 3.6 min on 16 vCPUs (AMD EPYC).", "Our DFT code, r²SCAN single point with band energies (36 atoms, 50 k-points, bands at 4 k-points): 11 s on 16 vCPUs (AMD EPYC).", "Our DFT code, r²SCAN DFPT Γ-point phonons, permittivity and Born charges with their ground state (36 atoms, 24 k-points, further k-points of its own for the field's response): 2.3 min on 16 vCPUs (AMD EPYC).", "pydefect, finite-size charge corrections, 40 runs: 2 to 15 s each on 4 vCPUs, summing to 2.9 min.", "Its runs, timed or not, include those on the perfect crystal, and the semilocal search for the defect's structures."]}}